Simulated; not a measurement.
{"formula": "K3La2YS6", "space_group": "C2/m", "property": "orbital make-up of the electronic states", "method": {"name": "r²SCAN+rVV10, with Löwdin's projections of the states", "program": "our DFT code", "known_error": "In our tests on 61 crystals, our DFT code and VASP agreed within 0.05 eV on a centre and 1 point on a share nine times in ten, but another choice of orbitals often changes a share by 10 to 60% of itself, and typically moves a centre by 0.1 eV, or by 0.3 for an early metal's d and 0.7 for a metal's p."}, "notes": ["Our DFT code projects the states on free atoms' orbitals, made orthogonal by Löwdin's method, and our own script averages over energy, so counts and shares are approximate.", "A shell's centre is the mean energy of the middle 80% of its filled states, over all its element's atoms, and its marks are the means around their 10% and 90% points. Its count includes its share of the bonds, so a formally empty shell has one too.", "Energies are from the valence-band top, and states are counted down to −12 eV, or −17 for K 3p, La 5d, Y 4d and S 3p. A shell may have gaps between its marks, so its centre is a mean and needn't be a level. Weight in a distant band can pull a mark far out, and the centre too.", "The shares of the highest filled and the lowest empty state are means over any states that are degenerate with them. Those within 0.3 eV can differ, since a flatter band nearby can outweigh that state.", "The rest of the states lies in shells that aren't named, such as most elements' outer s, or in no orbital, as between the atoms. Most metals' empty p shells aren't projected on, so their neighbours' counts and shares take in part of that weight.", "The d shells of La and Y are wide enough to take in part of the neighbours' states, so their weight in the filled states can be too high.", "The f shell of La is empty in the free atom, so its count is mixed in from other states, and its weight in the filled states depends much on the projection.", "r²SCAN puts the empty f levels of La too low, so their share of the lowest empty states can be too high.", "The remaining notes are on the crystal's structure and ground state.", "The gap in r²SCAN+rVV10 is typically 20 to 30% too narrow, by our tests."], "structure": {"cell": {"a": 7.259, "b": 12.575, "c": 7.657, "beta": 108.45}, "sites": [["K", "2a", 0, 0, 0], ["K", "4g", 0, 0.3326, 0], ["La", "4h", 0, 0.1665, 0.5], ["Y", "2d", 0, 0.5, 0.5], ["S", "4i", 0.2487, 0, 0.709], ["S", "8j", 0.2303, 0.3394, 0.7093]], "relaxed_in": "r²SCAN+rVV10", "starting_structure": "a calculated one from the Alexandria database"}, "values": {"filled_shells": {"K 3p": {"electrons_per_atom": 6.0, "centre_eV": -12.47, "lower_mark_eV": -12.6, "upper_mark_eV": -12.3}, "La 5d": {"electrons_per_atom": 1.7, "centre_eV": null, "lower_mark_eV": null, "upper_mark_eV": -0.8}, "La 4f": {"electrons_per_atom": 0.2, "centre_eV": -0.63, "lower_mark_eV": -3.6, "upper_mark_eV": -0.2}, "Y 4d": {"electrons_per_atom": 1.7, "centre_eV": null, "lower_mark_eV": null, "upper_mark_eV": -0.9}, "S 3p": {"electrons_per_atom": 4.9, "centre_eV": -1.08, "lower_mark_eV": -2.0, "upper_mark_eV": -0.3}}, "shares_within_0.3_eV_of_the_valence_band_top_percent": {"S 3p": 92, "La 4f": 4, "La 5d": 1, "the rest": 3}, "shares_within_0.3_eV_of_the_conduction_band_bottom_percent": {"La 5d": 52, "Y 4d": 21, "S 3p": 8, "La 4f": 3, "the rest": 16}, "shares_of_the_highest_filled_state_percent": {"S 3p": 93, "La 4f": 5, "the rest": 2}, "shares_of_the_lowest_empty_state_percent": {"La 5d": 53, "Y 4d": 22, "S 3p": 7, "the rest": 17}}, "ground_state": {"method": "r²SCAN+rVV10", "program": "our DFT code", "energy_above_hull_meV_per_atom": 7, "magnetic_order": "none"}, "notes_on_the_results": {"notes": ["Part of La 5d lies far down, among the s bands, which pull its lower mark down to −10.7 eV, and can pull its centre too, which comes out at −2.53 eV, so neither is given as a value.", "Part of Y 4d lies far down, among the s bands, which pull its lower mark down to −10.7 eV, and can pull its centre too, which comes out at −2.41 eV, so neither is given as a value.", "The highest energy at which K 3p holds most of the states is −12.34 eV, and the next band begins 1.05 eV above that."]}, "run_times": {"this_property": ["Our DFT code, r²SCAN+rVV10 single point with density of states (12 atoms, 4×4×4 k-mesh, 648-point k-mesh for the density of states): 19 s on 16 vCPUs (AMD EPYC)."]}}